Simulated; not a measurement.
{"formula": "CsNaSb", "space_group": "I4/mmm", "property": "effective masses", "method": {"name": "r²SCAN+rVV10 without spin–orbit coupling or phonons, as the bare bands' conductivity masses, averaged over each edge's carriers at 300 K", "program": "The DFT code and BoltzTraP2 26.3.1", "known_error": "In our tests against HSE06 with spin–orbit coupling, r²SCAN's mean masses were 8% off for the electrons of 12 semiconductors and 13% off for the holes of nine, which were mostly too light."}, "notes": ["A carrier's mass is the harmonic mean over directions.", "The distance to the next band is the least at one k-point, among the states within 0.1 eV of the edge.", "Spin–orbit coupling on its heavy atoms can change the masses markedly.", "Spin–orbit coupling splits a degenerate valence top, and can make the holes' density-of-states mass lighter.", "Coordinates of k are in the reciprocal axes of the conventional cell.", "The remaining notes are on the crystal's structure and ground state.", "With spin–orbit coupling a gap in r²SCAN+rVV10 is usually too narrow, so it needn't be nearer the real one than the gap without."], "caution": "The crystal's structure or ground state is in some doubt; see the notes after the results.", "values": {"electron_mass_mₑ": 0.29, "electron_masses_by_direction_mₑ": {"in the ab plane": 0.27, "along c": 0.32}, "electron_density_of_states_mass_mₑ": 0.44, "effective_density_of_conduction_states_at_300_K_per_cm3": 7.2e+18, "conduction_bottom_at": "near k = (0, 0, 0.51)", "distance_to_the_next_conduction_band_eV": 0.68, "hole_mass_mₑ": 0.79, "hole_masses_by_direction_mₑ": {"in the ab plane": 0.66, "along c": 1.3}, "hole_density_of_states_mass_mₑ": 1.6, "effective_density_of_valence_states_at_300_K_per_cm3": 5.1e+19, "valence_top_at": "Γ", "distance_to_the_next_valence_band_eV": 0.0}, "structure": {"cell": {"a": 5.474, "c": 16.432}, "sites": [["Cs", "4e", 0, 0, 0.1827], ["Na", "4c", 0, 0.5, 0], ["Sb", "4e", 0, 0, 0.4077]], "relaxed_in": "r²SCAN+rVV10", "starting_structure": "a calculated one from the Alexandria database"}, "ground_state": {"method": "r²SCAN+rVV10", "program": "dft", "energy_above_hull_meV_per_atom": 56, "magnetic_order": "none"}, "notes_on_the_results": {"notes": ["Two bands meet at the valence top, to within 5 meV.", "The remaining notes are on the crystal's structure and ground state.", "In r²SCAN+rVV10, a gap as narrow as this crystal's is often half the real one, or less."]}, "run_times": {"this_property": ["r²SCAN+rVV10 single point with band energies, 2 runs (6 atoms, 100 k-points): 8 s (bands at 1 k-point) and 12 s (bands at 30 k-points) on 4 vCPUs (Intel Xeon).", "r²SCAN+rVV10 single point with band energies, 5 runs (6 atoms, 100 k-points): from 6 s (bands at 247 k-points) to 10 s (bands at 320 k-points) on 16 vCPUs (Intel Xeon), summing to 37 s.", "BoltzTraP2, band interpolation and Boltzmann transport (6 atoms, 4 bands, 630 irreducible k-points): 24 s on 4 vCPUs (Intel Xeon).", "Together these used 13 vCPU-minutes."]}}